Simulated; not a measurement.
{"series": "The resistance of the Σ11 (7 7 10)/(1 1 14)[1-10] asymmetric tilt boundary in cubic conductors", "what_changes": "the conductor, and with it any crystal structure and the boundary's lowest form, such as which element lies on its plane", "about": "These values are gathered from the members' own records, and the series may have further members that aren't given here. A pair of members is compared in the methods that have both. The methods disagree on it if two put it in opposite orders, each by more than any stated margin, and it's otherwise too close to tell if one is within that margin. Signs are counted likewise. A percentage is null where the mean size is within the margin. Agreement between methods doesn't show that they're right.", "quantities": [{"quantity": "the specific resistance at 300 K, in fΩ m²", "methods_and_checks": [{"for": ["Mo (bcc)"], "about": "Landauer transmission from plane-wave DFT, in r²SCAN, PBEsol and LAK (the meta-GGA of Lebeda, Aschebrock and Kümmel), across one flat, ordered boundary that r²SCAN relaxed from potentials' proposals. The resistance leaves out the perfect crystals' ballistic one. This method missed its lab check. As a share of what measured polycrystals show for each boundary crossed, which is itself uncertain by up to twofold, the median resistance of clean coincidence boundaries was about 90% in Al, 20% in Cu and 20% in Ni. Against less certain measurements it was about 50% in Au and 80% in Mo. Aluminium's coherent twin resisted 9 times as much as in its one measurement, in each of two programs. Earlier studies by this method missed too, as real boundaries in bulk metals resisted more than the calculated ones."}, {"for": ["Ta (bcc)", "W (bcc)"], "about": "Landauer transmission from plane-wave DFT, in r²SCAN, PBEsol, LAK (the meta-GGA of Lebeda, Aschebrock and Kümmel) and PBEsol+SOC (with spin–orbit coupling), across one flat, ordered boundary that r²SCAN relaxed from potentials' proposals. The resistance leaves out the perfect crystals' ballistic one. This method missed its lab check. As a share of what measured polycrystals show for each boundary crossed, which is itself uncertain by up to twofold, the median resistance of clean coincidence boundaries was about 90% in Al, 20% in Cu and 20% in Ni. Against less certain measurements it was about 50% in Au and 80% in Mo. Aluminium's coherent twin resisted 9 times as much as in its one measurement, in each of two programs. Earlier studies by this method missed too, as real boundaries in bulk metals resisted more than the calculated ones."}], "members": [{"member": "Mo (bcc)", "note": "In the transmission's longer slab r²SCAN leaves a force of 0.15 eV/Å on a relaxed atom.", "r²SCAN": 1.0, "PBEsol": 0.959, "LAK": 1.06}, {"member": "Ta (bcc)", "note": "A lower candidate was set aside, since its grains had distorted to their middles or its relaxation hadn't ended. The bicrystal in which it was searched was distorted even in its grains' middles, so thicker grains may have another form. In the transmission's longer slab r²SCAN leaves a force of 0.11 eV/Å on a relaxed atom.", "r²SCAN": 0.818, "PBEsol": 0.769, "LAK": 0.887, "PBEsol+SOC": 0.782}, {"member": "W (bcc)", "note": "In the transmission's longer slab r²SCAN leaves a force of 0.14 eV/Å on a relaxed atom.", "r²SCAN": 1.73, "PBEsol": 1.54, "LAK": 2.09, "PBEsol+SOC": 1.84}], "agreement": {"margin": 0.02, "all methods": {"on_each_member's_sign": {"agree": 3, "disagree": 0}, "on_each_pair's_order": {"agree": 3, "disagree": 0}}, "PBEsol against r²SCAN": {"on_each_member's_sign": {"agree": 3, "disagree": 0}, "on_each_pair's_order": {"agree": 3, "disagree": 0}, "mean_difference": -0.0933, "mean_absolute_difference_as_percent_of_the_mean_size": 7.9, "mean_absolute_difference_in_changes_between_members_as_percent_of_their_mean_size": 16.3}, "LAK against r²SCAN": {"on_each_member's_sign": {"agree": 3, "disagree": 0}, "on_each_pair's_order": {"agree": 3, "disagree": 0}, "mean_difference": 0.163, "mean_absolute_difference_as_percent_of_the_mean_size": 13.8, "mean_absolute_difference_in_changes_between_members_as_percent_of_their_mean_size": 32.9}, "PBEsol+SOC against r²SCAN": {"on_each_member's_sign": {"agree": 2, "disagree": 0}, "on_each_pair's_order": {"agree": 1, "disagree": 0}, "mean_difference": 0.037, "mean_absolute_difference_as_percent_of_the_mean_size": 5.7, "mean_absolute_difference_in_changes_between_members_as_percent_of_their_mean_size": 16.0}}}]}